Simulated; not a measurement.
{"material": "Tl(0001) on Ta-ended TaN(10−11) (tungsten carbide structure)", "family": "metal films on conducting carbides and nitrides", "design": {"metal": "Tl(0001)", "substrate": "theta-TaN(10-11):Ta"}, "interface": "Tl(0001) on Ta-ended TaN(10−11) (tungsten carbide structure)", "metal_structure": "hcp", "model": "A clean film on a clean face, at 0 K. It is strained to a common cell with at least six of its atoms to a layer, and never to a smaller one or a multiple of that, even where the two lattices match, so it usually meets the face at many different sites. The work of adhesion is the work to part them, or twice the metal's surface energy if that is less. The contact angle follows from it by the Young–Dupré equation.", "method": "r²SCAN+rVV10 with PAW at 450 eV, in the DFT code. The learned potential PET-MAD searched for the face's reconstruction and the film's placing, and DFT relaxed the lowest that it found, with the ceramic's lower half held and the film's outer layers rigid. There is no dipole correction. Each material's crystal and surface energy, and an insulator's band edges, were calculated once beforehand, and aren't among this design's timed runs.", "check_against_measurements": {"summary": "The work of adhesion was compared with published wetting, mostly read at second hand (Samsonov 1980, Xiao 1996, Nicholas 1998, Frage 2002, and others). Nearly all is of liquid drops, whose works were divided by 0.78, the median ratio of the liquids' measured tensions to the calculated surface energies. Only six pairs on these crystals were scored, too few for a verdict. Changes between Ag, Cu, Co and Ni on TiN were 0.89 J/m² off, against 1.68 for predicting none. The one change of substrate was 2.7 J/m² off, against a single doubtful angle for Co on ZrN, so the least change is supported only for a change of metal. On TiN and TiC, Ag, Cu, Co and Sn came out 0.5 to 1.2 J/m² too high. Pairs that reacted in the laboratory or were disputed were left out, though some are allowed here, such as Co on TiC. The angle was not scored, and the height is unchecked. Those six are all on the rock salt structure. Two that were found later, Cu on Mo₂C and Ag on Ti₂SnC, were missed by 0.1 and 0.2 J/m². The second was calculated to wet fully, so its value is just twice silver's surface energy. The other structures are unchecked, as are films of Sb, Bi and compounds.", "properties": {"work of adhesion": {"bar": "missed, with an error in a change of 1.30 J/m² where at most 0.45 was allowed, on 4 independent changes where 8 were needed", "least_change_taken_as_resolved": "1.5 J/m²"}}}, "warnings": ["This face's ending names its highest atoms, or an ionic crystal's highest cation, which needn't make up its whole outer plane."], "caution": "Some of these results are doubtful; see the notes after them.", "work_of_adhesion_J_per_m2": 0.94, "work_to_part_J_per_m2": 2.17, "work_to_part_before_sides_relax_J_per_m2": 2.32, "work_to_part_by_PET_MAD_J_per_m2": 1.58, "given_back_as_sides_relax_J_per_m2": {"film": 0.12, "ceramic": 0.03}, "contact_angle_degrees": 0, "metal_surface_energy_J_per_m2": 0.47, "ceramic_surface_energy_mean_of_both_faces_J_per_m2": 3.71, "first_layer_above_highest_ceramic_atom_angstrom": 2.58, "first_layer_to_nearest_ceramic_atom": {"Tl–N": {"least_angstrom": 3.08, "mean_angstrom": 3.32, "film_atoms": 9, "film_atoms_near_the_least": 6, "near_means_within_angstrom": 0.35}, "Tl–Ta": {"least_angstrom": 2.91, "mean_angstrom": 2.99, "film_atoms": 9, "film_atoms_near_the_least": 9, "near_means_within_angstrom": 0.35}}, "in_the_top_angstrom_of_a_cell_of_the_bare_face": "1 Ta and 1 N", "area_angstrom2": 90.0, "film_principal_strains": [-0.0221, -0.0304], "angle_as_laid_between_film_shortest_in_plane_bond_and_face_shortest_repeat_degrees": 30.2, "k_mesh": [5, 2, 1], "crystals": ["TaN is indexed in P-6m2, with a = 2.930 Å, c = 2.880 Å, as DFT relaxed it. It started from the Crystallography Open Database's entry 1538016, which PET-MAD relaxed first."], "structure_relaxed_by_PET_MAD": {"cell_angstrom": [[-2.089, -5.474, 0.0], [15.389, -2.737, 0.0], [0.0, 0.0, 30.031]], "elements": ["N", "N", "N", "N", "N", "N", "N", "N", "Ta", "Ta", "Ta", "Ta", "Ta", "Ta", "Ta", "Ta", "N", "N", "N", "N", "N", "N", "N", "N", "Ta", "Ta", "Ta", "Ta", "Ta", "Ta", "Ta", "Ta", "N", "N", "N", "N", "N", "N", "N", "N", "Ta", "Ta", "Ta", "Ta", "Ta", "Ta", "Ta", "Ta", "N", "N", "N", "N", "N", "N", "N", "N", "Ta", "Ta", "Ta", "Ta", "Ta", "Ta", "Ta", "Ta", "N", "N", "N", "N", "N", "N", "N", "N", "Ta", "Ta", "Ta", "Ta", "Ta", "Ta", "Ta", "Ta", "Tl", "Tl", "Tl", "Tl", "Tl", "Tl", "Tl", "Tl", "Tl", "Tl", "Tl", "Tl", "Tl", "Tl", "Tl", "Tl", "Tl", "Tl", "Tl", "Tl", "Tl", "Tl", "Tl", "Tl", "Tl", "Tl", "Tl", "Tl", "Tl", "Tl", "Tl", "Tl", "Tl", "Tl", "Tl", "Tl"], "positions_angstrom": [[8.132, -3.107, 5.5], [4.024, -3.107, 5.5], [-0.085, -3.107, 5.5], [7.087, -5.844, 5.5], [2.979, -5.844, 5.5], [0.96, -0.37, 5.5], [12.24, -3.107, 5.5], [11.195, -5.844, 5.5], [10.368, -3.96, 5.764], [6.26, -3.96, 5.764], [2.152, -3.96, 5.764], [9.324, -6.698, 5.764], [5.216, -6.698, 5.764], [3.196, -1.223, 5.764], [14.477, -3.96, 5.764], [13.432, -6.698, 5.764], [9.293, -5.117, 7.324], [5.184, -5.117, 7.324], [1.076, -5.117, 7.324], [10.338, -2.38, 7.324], [6.229, -2.38, 7.324], [2.121, -2.38, 7.324], [13.401, -5.117, 7.324], [12.356, -7.854, 7.324], [8.277, -3.16, 7.636], [4.169, -3.16, 7.636], [0.06, -3.16, 7.636], [7.232, -5.898, 7.636], [3.124, -5.898, 7.636], [1.105, -0.423, 7.636], [12.385, -3.16, 7.636], [11.341, -5.898, 7.636], [7.278, -4.346, 9.235], [3.169, -4.346, 9.235], [-0.939, -4.346, 9.235], [8.322, -1.608, 9.235], [4.214, -1.608, 9.235], [0.106, -1.608, 9.235], [11.386, -4.346, 9.235], [10.341, -7.083, 9.235], [9.338, -5.133, 9.548], [5.231, -5.131, 9.548], [1.122, -5.133, 9.547], [10.383, -2.396, 9.548], [6.275, -2.395, 9.548], [2.167, -2.396, 9.547], [13.448, -5.132, 9.547], [12.402, -7.87, 9.548], [9.383, -3.586, 11.15], [5.276, -3.581, 11.152], [1.164, -3.587, 11.149], [8.339, -6.324, 11.151], [4.232, -6.319, 11.149], [2.212, -0.85, 11.143], [13.492, -3.582, 11.149], [12.45, -6.32, 11.146], [7.32, -4.369, 11.474], [3.214, -4.359, 11.474], [-0.896, -4.373, 11.467], [8.365, -1.635, 11.47], [4.261, -1.622, 11.468], [0.147, -1.636, 11.47], [11.434, -4.358, 11.469], [10.388, -7.098, 11.471], [7.4, -2.83, 12.971], [3.291, -2.815, 12.965], [-0.827, -2.835, 12.967], [6.358, -5.575, 12.968], [2.253, -5.562, 12.967], [0.236, -0.1, 12.964], [11.51, -2.819, 12.969], [10.479, -5.561, 12.965], [9.424, -3.633, 13.362], [5.319, -3.57, 13.374], [1.194, -3.627, 13.371], [8.366, -6.359, 13.37], [4.286, -6.306, 13.363], [2.239, -0.892, 13.36], [13.552, -3.575, 13.364], [12.496, -6.309, 13.363], [4.22, -10.274, 15.999], [3.43, -7.021, 16.072], [9.439, -5.828, 16.099], [6.768, -7.903, 15.977], [12.449, -7.32, 16.122], [9.874, -9.44, 15.87], [15.783, -8.153, 16.105], [13.273, -10.414, 15.847], [16.429, -11.836, 15.873], [5.484, -6.894, 18.787], [2.812, -9.005, 18.86], [8.722, -8.099, 18.768], [6.004, -10.208, 18.927], [11.884, -9.326, 18.785], [9.218, -11.406, 18.865], [15.052, -10.542, 18.867], [14.474, -7.161, 18.828], [17.682, -8.399, 18.803], [4.783, -8.872, 21.773], [4.234, -5.526, 21.773], [10.06, -4.614, 21.773], [7.422, -6.742, 21.773], [13.248, -5.83, 21.773], [10.609, -7.959, 21.773], [16.435, -7.047, 21.773], [13.797, -9.176, 21.773], [16.984, -10.392, 21.773], [6.176, -5.222, 24.531], [3.538, -7.351, 24.531], [9.364, -6.438, 24.531], [6.725, -8.567, 24.531], [12.551, -7.655, 24.531], [9.913, -9.784, 24.531], [15.739, -8.871, 24.531], [15.19, -5.526, 24.531], [18.377, -6.742, 24.531]]}, "structure_relaxed_by_DFT": {"cell_angstrom": [[-2.089, -5.474, 0.0], [15.389, -2.737, 0.0], [0.0, 0.0, 30.031]], "elements": ["N", "N", "N", "N", "N", "N", "N", "N", "Ta", "Ta", "Ta", "Ta", "Ta", "Ta", "Ta", "Ta", "N", "N", "N", "N", "N", "N", "N", "N", "Ta", "Ta", "Ta", "Ta", "Ta", "Ta", "Ta", "Ta", "N", "N", "N", "N", "N", "N", "N", "N", "Ta", "Ta", "Ta", "Ta", "Ta", "Ta", "Ta", "Ta", "N", "N", "N", "N", "N", "N", "N", "N", "Ta", "Ta", "Ta", "Ta", "Ta", "Ta", "Ta", "Ta", "N", "N", "N", "N", "N", "N", "N", "N", "Ta", "Ta", "Ta", "Ta", "Ta", "Ta", "Ta", "Ta", "Tl", "Tl", "Tl", "Tl", "Tl", "Tl", "Tl", "Tl", "Tl", "Tl", "Tl", "Tl", "Tl", "Tl", "Tl", "Tl", "Tl", "Tl", "Tl", "Tl", "Tl", "Tl", "Tl", "Tl", "Tl", "Tl", "Tl", "Tl", "Tl", "Tl", "Tl", "Tl", "Tl", "Tl", "Tl", "Tl"], "positions_angstrom": [[8.132, -3.107, 5.5], [4.024, -3.107, 5.5], [-0.085, -3.107, 5.5], [7.087, -5.844, 5.5], [2.979, -5.844, 5.5], [0.96, -0.37, 5.5], [12.24, -3.107, 5.5], [11.195, -5.844, 5.5], [10.368, -3.96, 5.764], [6.26, -3.96, 5.764], [2.152, -3.96, 5.764], [9.324, -6.698, 5.764], [5.216, -6.698, 5.764], [3.196, -1.223, 5.764], [14.477, -3.96, 5.764], [13.432, -6.698, 5.764], [9.293, -5.117, 7.324], [5.184, -5.117, 7.324], [1.076, -5.117, 7.324], [10.338, -2.38, 7.324], [6.229, -2.38, 7.324], [2.121, -2.38, 7.324], [13.401, -5.117, 7.324], [12.356, -7.854, 7.324], [8.277, -3.16, 7.636], [4.169, -3.16, 7.636], [0.06, -3.16, 7.636], [7.232, -5.898, 7.636], [3.124, -5.898, 7.636], [1.105, -0.423, 7.636], [12.385, -3.16, 7.636], [11.341, -5.898, 7.636], [7.278, -4.346, 9.235], [3.169, -4.346, 9.235], [-0.939, -4.346, 9.235], [8.322, -1.608, 9.235], [4.214, -1.608, 9.235], [0.106, -1.608, 9.235], [11.386, -4.346, 9.235], [10.341, -7.083, 9.235], [9.335, -5.133, 9.547], [5.227, -5.131, 9.548], [1.119, -5.132, 9.546], [10.379, -2.394, 9.546], [6.27, -2.396, 9.548], [2.163, -2.395, 9.546], [13.442, -5.132, 9.545], [12.399, -7.87, 9.546], [9.379, -3.587, 11.151], [5.271, -3.58, 11.158], [1.16, -3.585, 11.151], [8.336, -6.321, 11.151], [4.229, -6.318, 11.154], [2.211, -0.845, 11.146], [13.488, -3.578, 11.154], [12.445, -6.321, 11.149], [7.314, -4.366, 11.466], [3.21, -4.36, 11.464], [-0.899, -4.367, 11.46], [8.36, -1.632, 11.459], [4.258, -1.621, 11.462], [0.144, -1.628, 11.457], [11.429, -4.361, 11.459], [10.383, -7.099, 11.466], [7.391, -2.83, 12.963], [3.272, -2.813, 12.946], [-0.839, -2.823, 12.951], [6.349, -5.571, 12.953], [2.245, -5.56, 12.962], [0.228, -0.093, 12.956], [11.489, -2.818, 12.96], [10.468, -5.562, 12.956], [9.417, -3.627, 13.352], [5.314, -3.576, 13.379], [1.197, -3.608, 13.366], [8.354, -6.37, 13.357], [4.28, -6.303, 13.355], [2.228, -0.903, 13.344], [13.542, -3.588, 13.364], [12.499, -6.297, 13.347], [4.225, -10.281, 15.987], [3.271, -7.079, 16.006], [9.4, -5.781, 16.054], [6.742, -7.892, 15.935], [12.309, -7.431, 16.061], [9.947, -9.632, 15.864], [15.695, -7.975, 16.026], [13.548, -10.306, 15.808], [16.502, -12.054, 15.851], [5.468, -6.824, 18.708], [2.795, -8.989, 18.807], [8.732, -8.067, 18.679], [6.004, -10.132, 18.887], [11.849, -9.326, 18.746], [9.17, -11.415, 18.802], [15.09, -10.46, 18.776], [14.429, -7.082, 18.742], [17.676, -8.349, 18.729], [4.813, -8.84, 21.696], [4.264, -5.494, 21.696], [10.09, -4.582, 21.696], [7.452, -6.711, 21.696], [13.278, -5.798, 21.696], [10.639, -7.927, 21.696], [16.465, -7.015, 21.696], [13.827, -9.144, 21.696], [17.014, -10.36, 21.696], [6.206, -5.19, 24.455], [3.568, -7.319, 24.455], [9.394, -6.407, 24.455], [6.755, -8.536, 24.455], [12.581, -7.623, 24.455], [9.943, -9.752, 24.455], [15.769, -8.84, 24.455], [15.22, -5.494, 24.455], [18.407, -6.711, 24.455]]}, "work_of_adhesion_is_capped": "The calculated work to part is larger than the metal's own work of cohesion, so the work of adhesion is the latter. The work to part is the interface's, and a margin of under about 0.1 J/m² doesn't settle which would break first.", "notes_on_the_results": {"known_limit": "The work to part is the strained film's, while the metal's surface energy is the unstrained one. The contact angle, the cap on the work of adhesion and any interface energy therefore mix the two, and may be biased where the strain changes the film's area by over 5%, as it does in this cell. The size of that bias wasn't calculated. "}, "run_times": ["search of a film's placings with PET-MAD (116 atoms): 59 s on 16 vCPUs (AMD EPYC).", "r²SCAN+rVV10 relaxation of a slab, 5 runs (36 to 116 atoms): 72 to 442 s each on 16 vCPUs (AMD EPYC, Intel Xeon)."]}